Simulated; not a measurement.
{"formula": "Ba2Ca2Cu3HgO8", "space_group": "P4/mmm", "property": "lattice thermal conductivity", "of": {"temperature_K": 300}, "method": {"name": "the phonons' Boltzmann equation with three-phonon, four-phonon and isotope scattering but none by spins, and wave-like tunnelling between branches, on forces from r²SCAN", "program": "The DFT code, phono3py 4.13 and FourPhonon 1.3, with our own scripts for the force constants", "known_error": "In our test of r²SCAN near 300 K on 44 crystals that are bonded in three dimensions, it lay typically 13% above single crystals' measured values and 50% above polycrystals', and one in ten was off by a factor of 2. None of those was a metal or a magnet, or held hydrogen."}, "notes": ["The crystal is taken as perfectly ordered, and any mixing of its elements on one kind of site, as in a solid solution, would usually lower the conductivity, and greatly if their masses differ widely.", "The conductivity is a mean over directions, for the perfect lattice as it is at 0 K, whether or not that survives to this temperature.", "The force constants were fitted to the forces in 34 randomly displaced supercells, without the long-range forces of Born charges, for which the crystal's gap in r²SCAN is too narrow.", "The forces are those of the antiferromagnetic state that was calculated, at 0 K. Heat that the spins carry is left out, and so is their scattering of phonons. That scattering would lower the lattice's part, above all where the spins are disordered. In our test at 300 K, MnF₂, MnO and MnTe, and NiO and Fe₂O₃ with a U, came out at 0.7 to 1.4 times their measured conductivities, but Cr₂O₃ at 3.4 times.", "The strongest bonds set the cubic forces' share, which says little of a loosely held atom.", "The carriers' medians are weighted by the heat that each mode carries, and that of the free path needn't be the product of the other two. These medians follow whichever modes still carry the heat, so more scattering can raise them.", "The carriers' speed along a direction is only its part that way, and the figures that name no direction are of the mean.", "Branches are counted from the lowest at each wavevector.", "The phonons' mesh has 507 wavevectors, and a listed mode's share of the heat is that of all its equivalent wavevectors together. The modes nearest Γ also stand for the longer waves that the mesh misses, so their shares, and those of the lowest frequencies, depend on the mesh.", "Tunnelling between branches is in the conductivity, and is left out of the shares of the heat and of the medians.", "An element's sites are numbered in the order in which the structure lists them.", "The heat capacity and the diffusivity too are the vibrations' alone.", "Wavevectors q are in the reciprocal axes of the conventional cell.", "The values leave out spin–orbit coupling.", "The remaining notes are on the crystal's structure and ground state.", "r²SCAN binds monovalent Cu in oxides too weakly against divalent Cu and the metal, by about 0.1 eV for each Cu atom in our test against measurement. So it makes Cu₂O unstable against CuO and Cu, though the real one is stable.", "r²SCAN can choose the wrong magnetic order, or give one to a crystal that really has none."], "caution": "Some of these results are doubtful; see the notes after them.", "values": {"conductivity_W_per_m_K": 3.7, "conductivity_by_axis_W_per_m_K": {"a": 4.6, "b": 4.6, "c": 1.9}, "isotopically_pure_conductivity_W_per_m_K": 3.7, "conductivity_in_100_nm_grains_W_per_m_K": 3.1, "conductivity_by_axis_within_one_100_nm_grain_W_per_m_K": {"a": 4.0, "b": 4.0, "c": 1.1}, "frequency_below_which_heat_is_carried_in_100_nm_grains_cm-1": {"50%": 136, "90%": 368}, "percent_of_heat_by_the_lowest_three_branches_in_100_nm_grains": 16, "lattice_thermal_diffusivity_mm2_per_s": 1.6, "isochoric_heat_capacity_MJ_per_m3_K": 2.38, "heat_carriers": {"median_free_path_nm": 7.3, "median_speed_km_per_s": 2.4, "median_lifetime_ps": 2.9, "percent_of_heat_capacity_that_carries_half_the_heat": 3.7}, "heat_carriers_along_the_best_direction": {"median_speed_km_per_s": 2.1, "median_lifetime_ps": 2.4, "percent_of_heat_capacity_that_carries_half_the_heat": 3.0}, "heat_carriers_along_the_worst_direction": {"median_speed_km_per_s": 1.4, "median_lifetime_ps": 34, "percent_of_heat_capacity_that_carries_half_the_heat": 0.03}, "frequency_below_which_heat_is_carried_cm-1": {"50%": 114, "90%": 316}, "percent_of_heat_by_frequency_cm-1": {"0 to 50": 32, "50 to 100": 15, "100 to 150": 14, "150 to 200": 16, "200 to 250": 7, "250 to 300": 4, "300 to 350": 3, "350 to 400": 1, "400 to 450": 1, "450 to 500": 2, "over 500": 5}, "percent_of_heat_by_branch": {"1": 11, "2": 10, "3": 4, "4": 5, "5": 9, "6": 3, "7 to 48": 59}, "modes_that_carry_the_most_heat": [{"branch": 5, "at": "q = (0, 0, 1/3)", "equivalent_wavevectors": 2, "frequency_cm-1": 32, "speed_km_per_s": 4.4, "lifetime_ps": 38, "percent_of_heat": 3.1}, {"branch": 5, "at": "q = (1/13, 0, 1/3)", "equivalent_wavevectors": 8, "frequency_cm-1": 44, "speed_km_per_s": 4.5, "lifetime_ps": 15, "percent_of_heat": 2.7}, {"branch": 2, "at": "q = (1/13, 0, 0)", "equivalent_wavevectors": 4, "frequency_cm-1": 23, "speed_km_per_s": 2.8, "lifetime_ps": 46, "percent_of_heat": 2.7}, {"branch": 1, "at": "q = (0, 0, 1/3)", "equivalent_wavevectors": 2, "frequency_cm-1": 11, "speed_km_per_s": 1.4, "lifetime_ps": 300, "percent_of_heat": 2.5}, {"branch": 2, "at": "q = (0, 0, 1/3)", "equivalent_wavevectors": 2, "frequency_cm-1": 11, "speed_km_per_s": 1.4, "lifetime_ps": 300, "percent_of_heat": 2.5}, {"branch": 1, "at": "q = (1/13, 0, 1/3)", "equivalent_wavevectors": 8, "frequency_cm-1": 26, "speed_km_per_s": 2.6, "lifetime_ps": 25, "percent_of_heat": 2.3}, {"branch": 1, "at": "q = (1/13, 0, 0)", "equivalent_wavevectors": 4, "frequency_cm-1": 13, "speed_km_per_s": 2.2, "lifetime_ps": 59, "percent_of_heat": 2.1}, {"branch": 13, "at": "q = (2/13, 1/13, 1/3)", "equivalent_wavevectors": 16, "frequency_cm-1": 135, "speed_km_per_s": 5.9, "lifetime_ps": 2.9, "percent_of_heat": 1.8}], "heat_capacity_weighted_anharmonic_linewidth_percent_of_frequency": 3.2, "cubic_forces_at_classical_thermal_displacements_percent_of_harmonic": 20, "four_phonon_percent_of_heat_carrying_phonons_scattering": 10, "tunnelling_percent_of_conductivity": 10}, "structure": {"cell": {"a": 3.855, "c": 15.995}, "sites": [["Ba", "2g", 0, 0, 0.3158], ["Ca", "2g", 0, 0, 0.0988], ["Cu", "1c", 0.5, 0.5, 0], ["Cu", "2h", 0.5, 0.5, 0.1925], ["Hg", "1d", 0.5, 0.5, 0.5], ["O", "2f", 0, 0.5, 0], ["O", "2h", 0.5, 0.5, 0.3765], ["O", "4i", 0, 0.5, 0.1959]], "relaxed_in": "r²SCAN", "starting_structure": "a calculated one from the Materials Project"}, "ground_state": {"method": "r²SCAN", "program": "dft", "energy_above_hull_meV_per_atom": 2, "magnetic_order": "antiferromagnetic"}, "notes_on_the_results": {"notes": ["The conductivity would be 13% higher without four-phonon scattering, and 1% lower in the relaxation-time approximation.", "Our own correction for the longest sound waves, which phono3py's mesh samples poorly, gives 8% of the conductivity.", "The grains' walls are taken to scatter every phonon. The conductivity in grains includes 0.37 W/(m K) of tunnelling, which was calculated again with the walls' scattering added to the modes' widths. The values by axis within one grain include tunnelling.", "Tunnelling isn't calculated again for the mean values without four-phonon scattering and with one isotope of each element, but is held at 0.37 W/(m K).", "By the fitted force constants, the lowest optical mode at Γ is 38 cm⁻¹, moving the atoms mostly perpendicular to c, with 63% of its kinetic energy on Ba, 18% on Cu (18% on Cu2) and 16% on O; and the lowest mode of the waves that double the cell, at Z, is 14 cm⁻¹, moving the atoms mostly perpendicular to c, with 37% of its kinetic energy on Ba, 30% on Cu (19% on Cu2 and 11% on Cu1), 20% on O and 13% on Ca. Under 40 cm⁻¹ the fit can be off by tens of cm⁻¹, and can hide a weak instability. A mode can be low because its atoms are heavy, so these shares needn't show which atom is held most loosely.", "In its harmonic spectrum, by frozen waves, a mode at Γ or on the zone's boundary is too soft, beside the calculation's noise, to be sure of its frequency or that it's real.", "The remaining notes are on the crystal's structure and ground state.", "Without a U, the gap in r²SCAN of a compound with moments on an open d shell can be several times too narrow."]}, "run_times": {"this_property": ["Drawing of randomly displaced supercells: 2 s on 4 vCPUs (AMD EPYC).", "r²SCAN single point, 38 runs (spin-polarised): from 2.0 min (96 atoms, 16 k-points) to 10 min (160 atoms, 2×2×2 k-mesh) on 16 vCPUs, summing to 4.3 h.", "phono3py and FourPhonon, phonon Boltzmann transport with three-phonon scattering and randomly sampled four-phonon processes, after a fit of force constants to given forces (16 atoms, 507 three-phonon q-points): 3.1 min on 16 vCPUs (AMD EPYC).", "Together these used 70 vCPU-hours."]}}